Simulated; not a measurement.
{"formula": "CaMgSnO4", "space_group": "Imma", "property": "surface energy and band edges", "of": {"face": "(0 0 1)", "terminations": ["Sn2O4, with Ca at 1.22 Å beneath it as cut", "Ca, with 2 O at 0.81 Å beneath it as cut"]}, "method": {"name": "r²SCAN on a slab, with HSE06 for the band edges that are marked so", "program": "dft", "known_error": "In our tests on ten faces, ionisation energies were on average 0.4 eV off in HSE06 and 0.8 in r²SCAN, and up to 1.1 and 1.7 too low (MgO), and seven faces' affinities 0.3 and 0.4 eV off on average, and up to 0.9 and 1.2; the surface energy is untested."}, "notes": ["The band edges are the crystal's own, and leave out the face's states in the gap, which either side may hold.", "The cut breaks 4.9 Ca–O (2.22 Å), 4.9 Mg–O (2.18 Å) and 4.9 Sn–O (2.04 Å) bonds per nm², for the two new faces together.", "The slab's two sides differ, so its energy and stress are their means, and any pair of numbers is in the order of the terminations.", "The slab is bare and stoichiometric. A learned potential (PET-OMat) chose its cut and starting positions, from which r²SCAN relaxed it, with its middle held. A reconstruction may have been missed.", "The values leave out spin–orbit coupling.", "The remaining notes are on the crystal's structure and ground state.", "The gap in r²SCAN is typically 20 to 30% too narrow, by our tests."], "caution": "Some of these results are doubtful; see the notes after them.", "structure": {"cell": {"a": 6.365, "b": 6.393, "c": 9.001}, "sites": [["Ca", "4e", 0, 0.25, 0.6356], ["Mg", "4c", 0.25, 0.25, 0.25], ["Sn", "4a", 0, 0, 0], ["O", "8h", 0, 0.0309, 0.2253], ["O", "8i", 0.2171, 0.25, 0.0088]], "relaxed_in": "r²SCAN", "starting_structure": "a calculated one from the Alexandria database", "slab": {"atoms": 70, "thickness_A": 22.5, "surface_cell": {"a": 6.36, "b": 6.39, "gamma": 90.0}}}, "values": {"mean_surface_energy_J_per_m2": 1.11, "ionisation_energy_eV": [6.55, 5.07], "electron_affinity_eV": [3.36, 1.88], "ionisation_energy_hse06_eV": [7.27, 5.81], "electron_affinity_hse06_eV": [3.06, 1.59], "filled_surface_states_above_valence_top_eV": 0.17, "empty_surface_states_below_conduction_bottom_eV": 0.59, "mean_tensile_surface_stress_averaged_over_directions_N_per_m": 2.0, "outer_atoms_move_out_from_slab_middle_A": [{"O": 0.04, "Sn": -0.15}, {"Ca": -1.03}]}, "ground_state": {"method": "r²SCAN", "program": "dft", "energy_above_hull_meV_per_atom": 68, "magnetic_order": "none"}, "notes_on_the_results": {"notes": ["Relaxing forms new Ca–O bonds of 2.29 Å in place of severed ones.", "It moves Ca atoms by up to 2.0 Å, so the values are of a face that has rearranged, and may no longer end as it was cut."]}, "run_times": {"this_property": ["The learned potential PET-OMat, first guess at the structure, which DFT may not use (14 atoms): 14 s on 4 vCPUs (AMD EPYC).", "The learned potential PET-OMat, screening and relaxations of candidate slabs, 3 runs (at most 128 atoms): from 2.8 min (1 face) to 12 min (12 faces) on 16 vCPUs, summing to 18 min.", "r²SCAN single point, 12 runs: from 21 s (56 atoms, 8 k-points, cell with vacuum) to 11 min (140 atoms, 45 k-points, cell with vacuum) on 16 vCPUs, summing to 23 min.", "r²SCAN single point, 5 runs: from 17 s (14 atoms, 96 k-points) to 28 s (28 atoms, 48 k-points) on 4 vCPUs (AMD EPYC), summing to 1.9 min.", "r²SCAN relaxation in a fixed cell, 7 runs (cell with vacuum): from 12 s (42 atoms, 9 k-points, 4 steps) to 3.5 min (140 atoms, 4 k-points, 7 steps) on 16 vCPUs, summing to 9.7 min.", "r²SCAN single point with band energies, 3 runs (cell with vacuum): from 2.1 min (70 atoms, 16 k-points, bands at 16 k-points) to 7.0 min (140 atoms, 8 k-points, bands at 17 k-points) on 16 vCPUs, summing to 12 min.", "r²SCAN single point with band energies, 2 runs (14 atoms, bands at 1 k-point): 7 s (3×3×3 k-mesh) and 8 s (48 k-points) on 4 vCPUs (AMD EPYC).", "HSE06 single point with band energies (14 atoms, 3×3×3 k-mesh, bands at 2 k-points): 11 s on 16 vCPUs (AMD EPYC).", "HSE06 single point, 2 runs (4 k-points, cell with vacuum): 51 s (42 atoms) and 2.3 min (84 atoms) on 16 vCPUs.", "Together these used 18 vCPU-hours.", "These runs were for 4 cuts of its faces together."]}}